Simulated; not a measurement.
{"formula": "C10H7ClN4", "space_group": "P-1", "property": "relaxed structure and formation energy", "method": {"name": "r²SCAN+rVV10", "program": "dft", "known_error": "On molecular and organic crystals with hydrogen in our tests, none with a Hubbard U, it put 14 formation energies 0.1 eV per atom below their measured enthalpies, and made volumes 5% too small, on average. Its competing phases and elements may have used any of our builds. Put on one zero, their energies agreed within 0.13 meV per atom in nine of ten, but about one magnetic run in fifty ended in another state."}, "notes": ["The hull is built from a list of measured and predicted phases of these elements, in the same method. Most of those were relaxed by a learned potential and then loosely by DFT, which in a few left the potential's cell as it was.", "The formation energy leaves out zero-point energy, which matters with so much hydrogen.", "The cohesive energy is relative to free atoms, and not to free molecules.", "An organic compound can lie far above the hull and still keep, since its bonds change only over high barriers.", "The groups are judged by their atoms' distances, and leave out bonds to metals.", "A label such as C1 counts that element's sites, in the structure's order.", "The formation energy is relative to graphite, H₂ molecules, N₂ molecules and Cl₂ molecules.", "Our list of phases has no other structure of this formula, so none was compared.", "In a crystal of molecules, the gap in r²SCAN+rVV10 was typically 35 to 45% narrower than by G₀W₀ in our tests."], "structure": {"cell": {"a": 6.675, "b": 7.499, "c": 9.811, "alpha": 76.19, "beta": 82.38, "gamma": 77.09}, "sites": [["C", "2i", 0.1553, 0.2583, 0.1484], ["C", "2i", 0.1806, 0.21, 0.7946], ["C", "2i", 0.1861, 0.1763, 0.0301], ["C", "2i", 0.1912, 0.148, 0.2798], ["C", "2i", 0.247, 0.018, 0.7986], ["C", "2i", 0.2517, 0.9783, 0.0503], ["C", "2i", 0.2566, 0.9511, 0.3011], ["C", "2i", 0.2824, 0.9013, 0.9283], ["C", "2i", 0.2842, 0.8693, 0.1865], ["C", "2i", 0.2977, 0.8355, 0.4454], ["H", "2i", 0.1016, 0.409, 0.1323], ["H", "2i", 0.1692, 0.2133, 0.3698], ["H", "2i", 0.1629, 0.8585, 0.5205], ["H", "2i", 0.2667, 0.9658, 0.703], ["H", "2i", 0.3323, 0.7188, 0.2005], ["H", "2i", 0.3388, 0.6863, 0.4462], ["H", "2i", 0.4256, 0.8726, 0.4849], ["N", "2i", 0.1508, 0.2902, 0.901], ["N", "2i", 0.349, 0.7064, 0.9482], ["N", "2i", 0.3924, 0.6444, 0.84], ["N", "2i", 0.4393, 0.5737, 0.7481], ["Cl", "2i", 0.1308, 0.3564, 0.6295]], "relaxed_in": "r²SCAN+rVV10", "before_relaxation": {"source": "a measured one from the Crystallography Open Database", "space_group": "P-1", "cell": {"a": 6.952, "b": 7.608, "c": 10.019, "alpha": 75.69, "beta": 82.15, "gamma": 76.53}, "sites": [["C", "2i", 0.1508, 0.2579, 0.1436], ["C", "2i", 0.1775, 0.2084, 0.7969], ["C", "2i", 0.1836, 0.1769, 0.0274], ["C", "2i", 0.1857, 0.1525, 0.2709], ["C", "2i", 0.2459, 0.018, 0.8035], ["C", "2i", 0.2518, 0.9825, 0.0495], ["C", "2i", 0.2548, 0.9583, 0.295], ["C", "2i", 0.282, 0.906, 0.9303], ["C", "2i", 0.2849, 0.8774, 0.1839], ["C", "2i", 0.2945, 0.8461, 0.4386], ["H", "2i", 0.1047, 0.3853, 0.132], ["H", "2i", 0.1636, 0.2094, 0.3454], ["H", "2i", 0.1764, 0.8662, 0.4996], ["H", "2i", 0.2656, 0.9702, 0.7246], ["H", "2i", 0.3283, 0.7495, 0.1978], ["H", "2i", 0.3331, 0.7169, 0.4371], ["H", "2i", 0.3994, 0.8836, 0.4706], ["N", "2i", 0.1475, 0.2888, 0.9003], ["N", "2i", 0.3501, 0.7108, 0.954], ["N", "2i", 0.3912, 0.6499, 0.8461], ["N", "2i", 0.4337, 0.5798, 0.7571], ["Cl", "2i", 0.1307, 0.3505, 0.6341]]}}, "values": {"formation_energy_eV_per_atom": 0.071, "energy_above_hull_meV_per_atom": 342, "cohesive_energy_eV_per_atom": 5.11, "band_gap_eV": 2.86, "gap_is_direct": true, "least_direct_gap_eV": 2.86, "density_g_per_cm3": 1.57, "volume_Å3_per_atom": 10.53, "magnetic_order": "none", "covalent_groups_of_non_metals_per_formula_unit": {"C10H7ClN4": 1}, "dimensions_of_bonding": 0, "is_polar": false, "nearest_neighbours_Å": {"C–H": 1.08, "N–N": 1.13, "C–N": 1.3, "C–C": 1.37, "C–Cl": 1.75}, "neighbours": {"C1, C4, C5 and C9": "1 H at 1.08 to 1.09 Å and 2 C at 1.37 to 1.42 Å (C–C–C 117 to 122°)", "C2": "1 N at 1.30 Å, 1 C at 1.40 Å (N–C–C 127°) and 1 Cl at 1.75 Å", "C3 and C8": "1 N at 1.36 to 1.40 Å and 2 C at 1.38 to 1.42 Å", "C6 and C7": "3 C at 1.38 to 1.50 Å", "C10": "3 H (2 at 1.09 and 1 at 1.10 Å) and 1 C at 1.50 Å", "H1, H2, H3, H4, H5, H6 and H7": "1 C at 1.08 to 1.10 Å", "N1": "2 C at 1.30 and 1.36 Å (117° apart)", "N2": "1 N at 1.23 Å and 1 C at 1.40 Å (N–N–C 116°)", "N3": "2 N at 1.13 and 1.23 Å (174° apart)", "N4": "1 N at 1.13 Å", "Cl": "1 C at 1.75 Å"}, "lowest_mixture_of_other_formulas": [{"formula": "C", "share_of_atoms": 0.386}, {"formula": "C3H6N6", "space_group": "P2_1/c", "share_of_atoms": 0.341, "formation_energy_eV_per_atom": -0.23}, {"formula": "NH4Cl", "space_group": "P-43m", "share_of_atoms": 0.273, "formation_energy_eV_per_atom": -0.706, "structure_is_from": "the Materials Project"}], "energy_above_that_mixture_meV_per_atom": 342}, "measured": ["Measured at an unlisted temperature: a = 6.952 Å, b = 7.608 Å, c = 10.019 Å, α = 75.69°, β = 82.15° and γ = 76.53° (Natarajan et al., Acta Crystallographica E, 2009; COD 2221238). The relaxed volume is 6.9% smaller. In the measured cell, the relaxed fractional coordinates put every atom but H within 0.11 Å of its measured place, and every H within 0.27 Å. A measured place of H is often rough, above all where it was found with X-rays, which hardly see H and put it too near the atom that it is bonded to.", "Measured: volume 10.65 Å³/atom (293 K, diffraction)."], "notes_on_the_results": {"notes": ["DFT reaches this structure both by itself and after a learned potential has taken the relaxation's first steps. No distortion of lower symmetry was looked for, except any that an order of spins or orbitals brings, so the crystal may be unstable against one.", "Its volume ends 7% smaller than in the measured structure from which it began. The calculation leaves out thermal and zero-point expansion.", "The strongest bonds, judged by their lengths, form separate C₁₀H₇N₄Cl groups, and the shortest contact between those is H–N at 2.36 Å. Between atoms other than H it is N–N at 3.16 Å.", "No moments survive from a start with parallel spins.", "The band gap is direct, at the zone-boundary point k = (0.5, 0.5, 0.5). The valence bands are as high at a point near k = (0.33, 0.5, 0.58), to within 0.01 eV. Here k is in the reciprocal axes of the conventional cell."]}, "run_times": {"relaxation_and_ground_state": ["The learned potential PET-MAD, first guess at the structure, which DFT may not use (44 atoms): 24 s on 4 vCPUs (Intel Xeon).", "r²SCAN+rVV10 single point, 2 runs (44 atoms, spin-polarised): 10 s (18 k-points) and 13 s (24 k-points) on 16 vCPUs (Intel Xeon).", "r²SCAN+rVV10 relaxation, 4 runs (44 atoms): from 5 s (24 k-points, 2 steps) to 37 s (90 k-points, 2 steps) on 16 vCPUs, summing to 69 s.", "r²SCAN+rVV10 single point with band energies, 3 runs (44 atoms, 24 k-points): from 11 s (bands at 92 k-points) to 15 s (bands at 38 k-points) on 16 vCPUs, summing to 37 s.", "Together these used 36 vCPU-minutes."]}}